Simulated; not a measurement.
{"formula": "SrCa3Sn4O12", "space_group": "Pm", "property": "Raman spectrum", "method": {"name": "harmonic modes at Γ, from force constants, Born charges and Raman tensors by perturbation theory in r²SCAN, with Placzek's formula for a powder's areas at 532 nm and 300 K, off resonance", "program": "The DFT code, with our own scripts for the modes, their symmetries and their areas", "known_error": "In our tests on 40 insulators, half of 110 measured Raman lines were met within 1.4%, and nine in ten within 7%; the line of largest area was the one that is measured strongest in 8 of 10 crystals (whose spectra we took from memory), and no efficiency was set against a measured one."}, "notes": ["Strongest means of largest area. Widths aren't calculated, and a narrow line may stand taller.", "Only a few kinds of bond are examined in naming a mode's motion, so it may also stretch others.", "Polar modes are given at their transverse frequencies, with only the Raman area that is scattered within about 15 cm⁻¹ of those. Their longitudinal and oblique waves scatter at other frequencies, and are left out of the lines, the total and the shares.", "Stability away from Γ wasn't calculated.", "The values leave out spin–orbit coupling.", "The remaining notes are on the crystal's structure and ground state.", "The gap in r²SCAN is typically 20 to 30% too narrow, by our tests."], "structure": {"cell": {"a": 5.567, "b": 7.949, "c": 5.7, "beta": 90.04}, "sites": [["Sr", "1a", -0.0007, 0, 0.0026], ["Ca", "1a", 0.474, 0, 0.4919], ["Ca", "1b", 0.5001, 0.5, 0.5897], ["Ca", "1b", 0.9777, 0.5, 0.0977], ["Sn", "2c", 0.4888, 0.2528, 0.0423], ["Sn", "2c", 0.9898, 0.252, 0.5448], ["O", "1a", 0.5668, 0, 0.0809], ["O", "1a", 0.8897, 0, 0.561], ["O", "1b", 0.0889, 0.5, 0.5109], ["O", "1b", 0.3877, 0.5, 1.0008], ["O", "2c", 0.1962, 0.2086, 0.2527], ["O", "2c", 0.2927, 0.1997, 0.7427], ["O", "2c", 0.6938, 0.305, 0.3367], ["O", "2c", 0.7903, 0.3024, 0.8414]], "relaxed_in": "r²SCAN", "starting_structure": "a calculated one from the Materials Project"}, "values": {"lines_allowed_by_symmetry": 57, "strongest_line_cm-1": 340, "strongest_line_percent_of_area": 32, "strongest_line_efficiency_1e-9_per_cm_per_sr": 54, "total_efficiency_1e-9_per_cm_per_sr": 170, "lines": [{"frequency_cm-1": 103, "symmetry": "A″", "area_percent_of_strongest": "<1", "kinetic_energy_and_motion": "Sn 50%, O 27%"}, {"frequency_cm-1": 115, "symmetry": "A″", "area_percent_of_strongest": "<1", "kinetic_energy_and_motion": "Sn 58%, O 35%"}, {"frequency_cm-1": 126, "symmetry": "A′", "area_percent_of_strongest": 4, "kinetic_energy_and_motion": "Sr 63%, Sn 21%"}, {"frequency_cm-1": 134, "symmetry": "A′", "area_percent_of_strongest": 1, "kinetic_energy_and_motion": "Ca 32%, Sn 31%, Sr 27%"}, {"frequency_cm-1": 142, "symmetry": "A′", "area_percent_of_strongest": 3, "kinetic_energy_and_motion": "O 74%, Ca 22%"}, {"frequency_cm-1": 153, "symmetry": "A″", "area_percent_of_strongest": "<1", "kinetic_energy_and_motion": "Sn 57%, Sr 22%, Ca 18%"}, {"frequency_cm-1": 155, "symmetry": "A″", "area_percent_of_strongest": 1, "kinetic_energy_and_motion": "Sn 35%, Sr 25%, O 21%"}, {"frequency_cm-1": 156, "symmetry": "A″", "area_percent_of_strongest": "<1", "kinetic_energy_and_motion": "Sn 58%, Ca 26%"}, {"frequency_cm-1": 163, "symmetry": "A′", "area_percent_of_strongest": 9, "kinetic_energy_and_motion": "Ca 53%, Sn 25%"}, {"frequency_cm-1": 166, "symmetry": "A″", "area_percent_of_strongest": 2, "kinetic_energy_and_motion": "Ca 53%, O 24%, Sr 16%"}, {"frequency_cm-1": 168, "symmetry": "A′", "area_percent_of_strongest": 7, "kinetic_energy_and_motion": "Ca 52%, Sr 28%"}, {"frequency_cm-1": 173, "symmetry": "A″", "area_percent_of_strongest": 3, "kinetic_energy_and_motion": "O 69%, Ca 27%"}, {"frequency_cm-1": 184, "symmetry": "A′", "area_percent_of_strongest": 2, "kinetic_energy_and_motion": "Ca 56%, O 27%"}, {"frequency_cm-1": 201, "symmetry": "A′", "area_percent_of_strongest": 6, "kinetic_energy_and_motion": "Ca 52%, O 20%, Sn 15%"}, {"frequency_cm-1": 206, "symmetry": "A′", "area_percent_of_strongest": 4, "kinetic_energy_and_motion": "O 42%, Sn 33%, Ca 24%"}, {"frequency_cm-1": 211, "symmetry": "A″", "area_percent_of_strongest": 4, "kinetic_energy_and_motion": "Ca 52%, O 38%"}, {"frequency_cm-1": 213, "symmetry": "A′", "area_percent_of_strongest": 3, "kinetic_energy_and_motion": "Sn 40%, O 30%, Ca 30%"}, {"frequency_cm-1": 216, "symmetry": "A″", "area_percent_of_strongest": "<1", "kinetic_energy_and_motion": "O 77%"}, {"frequency_cm-1": 228, "symmetry": "A′", "area_percent_of_strongest": 3, "kinetic_energy_and_motion": "Ca 49%, O 35%"}, {"frequency_cm-1": 239, "symmetry": "A″", "area_percent_of_strongest": "<1", "kinetic_energy_and_motion": "Sn 64%, O 32%"}, {"frequency_cm-1": 241, "symmetry": "A′", "area_percent_of_strongest": "<1", "kinetic_energy_and_motion": "Sn 56%, O 40%"}, {"frequency_cm-1": 249, "symmetry": "A′", "area_percent_of_strongest": 8, "kinetic_energy_and_motion": "Ca 59%, O 33%"}, {"frequency_cm-1": 258, "symmetry": "A′", "area_percent_of_strongest": "<1", "kinetic_energy_and_motion": "O 48%, Sn 30%, Ca 21%"}, {"frequency_cm-1": 261, "symmetry": "A″", "area_percent_of_strongest": "<1", "kinetic_energy_and_motion": "Sn 80%, O 16%"}, {"frequency_cm-1": 267, "symmetry": "A′", "area_percent_of_strongest": 11, "kinetic_energy_and_motion": "O 75%, Sn 19%"}, {"frequency_cm-1": 269, "symmetry": "A″", "area_percent_of_strongest": 3, "kinetic_energy_and_motion": "Sn 63%, O 22%"}, {"frequency_cm-1": 274, "symmetry": "A′", "area_percent_of_strongest": 63, "kinetic_energy_and_motion": "O 92%"}, {"frequency_cm-1": 287, "symmetry": "A′", "area_percent_of_strongest": 4, "kinetic_energy_and_motion": "O 51%, Ca 27%, Sn 20%"}, {"frequency_cm-1": 295, "symmetry": "A′", "area_percent_of_strongest": 1, "kinetic_energy_and_motion": "O 61%, Sn 28%"}, {"frequency_cm-1": 295, "symmetry": "A″", "area_percent_of_strongest": 1, "kinetic_energy_and_motion": "O 79%, Ca 18%"}, {"frequency_cm-1": 308, "symmetry": "A′", "area_percent_of_strongest": 2, "kinetic_energy_and_motion": "Sn 38%, Ca 35%, O 24%"}, {"frequency_cm-1": 337, "symmetry": "A″", "area_percent_of_strongest": 16, "kinetic_energy_and_motion": "O 83%"}, {"frequency_cm-1": 340, "symmetry": "A′", "area_percent_of_strongest": 100, "kinetic_energy_and_motion": "O 92%"}, {"frequency_cm-1": 345, "symmetry": "A′", "area_percent_of_strongest": 4, "kinetic_energy_and_motion": "O 88%"}, {"frequency_cm-1": 356, "symmetry": "A″", "area_percent_of_strongest": "<1", "kinetic_energy_and_motion": "O 82%"}, {"frequency_cm-1": 361, "symmetry": "A′", "area_percent_of_strongest": "<1", "kinetic_energy_and_motion": "O 66%, Sn 27%"}, {"frequency_cm-1": 366, "symmetry": "A″", "area_percent_of_strongest": "<1", "kinetic_energy_and_motion": "O 82%, Sn 16%"}, {"frequency_cm-1": 378, "symmetry": "A′", "area_percent_of_strongest": "<1", "kinetic_energy_and_motion": "O 79%, Sn 18%"}, {"frequency_cm-1": 403, "symmetry": "A′", "area_percent_of_strongest": 5, "kinetic_energy_and_motion": "O 94%"}, {"frequency_cm-1": 413, "symmetry": "A′", "area_percent_of_strongest": 2, "kinetic_energy_and_motion": "O 86%"}, {"frequency_cm-1": 417, "symmetry": "A′", "area_percent_of_strongest": 1, "kinetic_energy_and_motion": "O 94%"}, {"frequency_cm-1": 428, "symmetry": "A″", "area_percent_of_strongest": 9, "kinetic_energy_and_motion": "O 100%"}, {"frequency_cm-1": 432, "symmetry": "A′", "area_percent_of_strongest": 12, "kinetic_energy_and_motion": "O 99%"}, {"frequency_cm-1": 463, "symmetry": "A′", "area_percent_of_strongest": 1, "kinetic_energy_and_motion": "O 99%"}, {"frequency_cm-1": 482, "symmetry": "A′", "area_percent_of_strongest": "<1", "kinetic_energy_and_motion": "O 83%, Sn 15%"}, {"frequency_cm-1": 492, "symmetry": "A″", "area_percent_of_strongest": 2, "kinetic_energy_and_motion": "O 100%; stretches Sn–O"}, {"frequency_cm-1": 498, "symmetry": "A″", "area_percent_of_strongest": 2, "kinetic_energy_and_motion": "O 100%; stretches Sn–O"}, {"frequency_cm-1": 505, "symmetry": "A′", "area_percent_of_strongest": "<1", "kinetic_energy_and_motion": "O 100%; stretches Sn–O"}, {"frequency_cm-1": 603, "symmetry": "A″", "area_percent_of_strongest": "<1", "kinetic_energy_and_motion": "O 95%; stretches Sn–O"}, {"frequency_cm-1": 610, "symmetry": "A″", "area_percent_of_strongest": "<1", "kinetic_energy_and_motion": "O 95%; stretches Sn–O"}, {"frequency_cm-1": 613, "symmetry": "A′", "area_percent_of_strongest": "<1", "kinetic_energy_and_motion": "O 95%; stretches Sn–O"}, {"frequency_cm-1": 621, "symmetry": "A″", "area_percent_of_strongest": "<1", "kinetic_energy_and_motion": "O 95%; stretches Sn–O"}, {"frequency_cm-1": 630, "symmetry": "A″", "area_percent_of_strongest": "<1", "kinetic_energy_and_motion": "O 95%; stretches Sn–O"}, {"frequency_cm-1": 640, "symmetry": "A′", "area_percent_of_strongest": "<1", "kinetic_energy_and_motion": "O 96%; stretches Sn–O"}, {"frequency_cm-1": 688, "symmetry": "A″", "area_percent_of_strongest": 5, "kinetic_energy_and_motion": "O 97%; stretches Sn–O"}, {"frequency_cm-1": 714, "symmetry": "A′", "area_percent_of_strongest": "<1", "kinetic_energy_and_motion": "O 100%; stretches Sn–O"}, {"frequency_cm-1": 731, "symmetry": "A″", "area_percent_of_strongest": "<1", "kinetic_energy_and_motion": "O 100%; stretches Sn–O"}], "optical_modes_by_where_symmetry_allows_them": {"Raman and infrared": "32A′ + 25A″"}, "mean_electronic_permittivity": 3.95}, "ground_state": {"method": "r²SCAN", "program": "dft", "energy_above_hull_meV_per_atom": 8, "magnetic_order": "none"}, "notes_on_the_results": {"notes": ["In the vibration at 340 cm⁻¹, with the largest move of an atom taken as 0.1 Å, the first-order changes of length include 0.00 to +0.02 Å for Sn–O (2.05 to 2.08 Å long, and changing most at 2.07), −0.10 to +0.10 Å for Ca–O (2.33 to 2.79 Å long, and changing most at 2.33) and −0.08 to +0.09 Å for Sr–O (2.45 to 2.82 Å long, and changing most at 2.59).", "For the three strongest lines, the sites with at least 15% of the kinetic energy are: none in the A′ line at 340 cm⁻¹; O2 (25%), O4 (25%) and O1 (18%) in the A′ line at 274 cm⁻¹; O7 (32%) and O8 (27%) in the A″ line at 337 cm⁻¹. An element's sites are numbered in the structure's order."]}, "run_times": {"this_property": ["r²SCAN DFPT Γ-point phonons, permittivity and Born charges with their ground state (20 atoms, 36 k-points, further k-points of its own for the field's response): 70 s on 16 vCPUs (Intel Xeon).", "r²SCAN DFPT Raman tensors and χ⁽²⁾ with their ground state (20 atoms, 18 k-points, 100-point k-mesh for the density and further k-points of its own for the field's response): 5.8 min on 16 vCPUs (Intel Xeon).", "Together these used 1.9 vCPU-hours."]}}